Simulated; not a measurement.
{"formula": "AcOs2Si2", "space_group": "I4/mmm", "property": "orbital make-up of the electronic states", "method": {"name": "r²SCAN, with Löwdin's projections of the states", "program": "our DFT code", "known_error": "In our tests on 61 crystals, our DFT code and VASP agreed within 0.05 eV on a centre and 1 point on a share nine times in ten, but another choice of orbitals often changes a share by 10 to 60% of itself, and typically moves a centre by 0.1 eV, or by 0.3 for an early metal's d and 0.7 for a metal's p."}, "notes": ["Our DFT code projects the states on free atoms' orbitals, made orthogonal by Löwdin's method, and our own script averages over energy, so counts and shares are approximate.", "A shell's centre is the mean energy of the middle 80% of its filled states, over all its element's atoms, and its marks are the means around their 10% and 90% points. Its count includes its share of the bonds, so a formally empty shell has one too.", "Energies are from the Fermi level, and states are counted down to −12 eV, or −17 for Ac 6d and Si 3p. A shell may have gaps between its marks, so its centre is a mean and needn't be a level. Weight in a distant band can pull a mark far out, and the centre too.", "Densities of states are of both spins, and are converged to about 5%, except beside narrow peaks and in dips. Those at the Fermi level are averaged over about 0.1 eV, so beside a steep edge they take in its tail.", "The rest of the states lies in shells that aren't named, such as most elements' outer s, or in no orbital, as between the atoms. Most metals' empty p shells aren't projected on, so their neighbours' counts and shares take in part of that weight.", "The d shell of Ac is wide enough to take in part of the neighbours' states, so its weight in the filled states and at the Fermi level can be too high.", "The f shell of Ac is empty in the free atom, so its count is mixed in from other states, and its weight in the filled states and at the Fermi level depends much on the projection.", "These states are calculated without spin–orbit coupling, which would split Os 5d."], "structure": {"cell": {"a": 4.27, "c": 10.436}, "sites": [["Ac", "2a", 0, 0, 0], ["Os", "4d", 0, 0.5, 0.25], ["Si", "4e", 0, 0, 0.3535]], "relaxed_in": "r²SCAN", "starting_structure": "a calculated one from the Alexandria database"}, "values": {"filled_shells": {"Ac 6d": {"electrons_per_atom": 2.2, "centre_eV": -3.33, "lower_mark_eV": -8.7, "upper_mark_eV": -0.4}, "Ac 5f": {"electrons_per_atom": 0.5, "centre_eV": -3.36, "lower_mark_eV": -8.3, "upper_mark_eV": -0.6}, "Os 5d": {"electrons_per_atom": 7.2, "centre_eV": -2.63, "lower_mark_eV": -5.5, "upper_mark_eV": -0.8}, "Si 3p": {"electrons_per_atom": 2.7, "centre_eV": -3.74, "lower_mark_eV": -6.9, "upper_mark_eV": -1.5}}, "states_at_the_fermi_level_per_eV_per_atom": 0.33, "mean_states_per_eV_per_atom_in_ranges_from_the_fermi_level": {"−1.5 to 0 eV": 0.73, "−0.3 to 0 eV": 0.47, "0 to 0.3 eV": 0.32, "0 to 1.5 eV": 0.33}, "shares_at_the_fermi_level_percent": {"Os 5d": 46, "Ac 6d": 22, "Si 3p": 15, "Ac 5f": 5, "the rest": 12}, "states_at_the_fermi_level_per_eV_per_atom_of_its_element": {"Ac 6d": 0.37, "Ac 5f": 0.08, "Os 5d": 0.38, "Si 3p": 0.12}}, "ground_state": {"method": "r²SCAN", "program": "our DFT code", "energy_above_hull_meV_per_atom": 0, "magnetic_order": "none"}, "notes_on_the_results": {"notes": ["Within 1.5 eV of the Fermi level the density of states, per eV and atom and averaged over about 0.1 eV, is highest (0.97) at −0.85 eV. Within 1.5 eV of the Fermi level it is lowest (0.25) at +1.35 eV."]}, "run_times": {"this_property": ["Our DFT code, r²SCAN single point with density of states (5 atoms, 9×9×9 k-mesh, 17×17×17 k-mesh for the density of states): 46 s on 4 vCPUs (Intel Xeon)."]}}